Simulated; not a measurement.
{"formula": "Hf6TaIn5", "space_group": "Cmmm", "property": "optical response and colour of a metal", "method": {"name": "r²SCAN", "program": "dft", "known_error": "In our tests on 21 metals, its reflectance near 633 nm missed the measured one by 4 percentage points in the median, but by 19 to 28 in copper, TiN and AuAl₂, and in an earlier test by 38 in VN."}, "notes": ["The spectrum is that of independent particles, without local fields or spin–orbit coupling. The free electrons' damping isn't calculated, but taken as 0.1 eV. The transitions between bands are smeared by 0.1 eV, and their lifetimes, which would smooth peaks and dips, are left out.", "A reflectance is a flat surface's at normal incidence, and the colour is that of its mirror reflection in daylight. They and ε are means over polarisations. The film is free-standing and has that mean ε, and the sunlight is AM1.5G. The sphere is far smaller than the wavelength, and a value for a range is a mean over photon energy.", "The lowest plasmon is taken as the first energy at which ε₁ rises through zero with an ε₂ under 2, or under 5 if that zero is sharp. The strongest peak of energy loss can lie far higher. Over 8 eV ε₁ often grazes zero, so the plasmon can be many eV wide, and another zero could have counted. Its energy hasn't been tested against measurement."], "values": {"unscreened_plasma_energy_of_free_electrons_eV": 2.59, "least_unscreened_plasma_energy_over_polarisations_eV": 2.45, "polarisation_of_plasmon_and_onset": "along b", "lowest_plasmon_eV": 14.34, "interband_onset_eV": null, "reflectance_percent": {"450 nm": 51, "550 nm": 51, "633 nm": 51, "650 nm": 51}, "permittivity_at_633_nm": {"ε1": 3.9, "ε2": 21}, "interband_ε2": {"0.5 eV": 82, "0.75 eV": 50, "1 eV": 36, "1.25 eV": 29, "1.5 eV": 22, "2 eV": 20, "3 eV": 16, "5 eV": 10}, "colour_CIELAB": {"L*": 77, "a*": 0, "b*": 1, "C*": 1}, "sunlight_absorbed_by_an_opaque_piece_percent": 44, "daylight_through_a_10_nm_film_percent": 22, "width_of_hyperbolic_range_eV": 0.0, "absorption_of_a_small_sphere_in_water_um2_per_um3": {"400 to 700 nm": 13, "700 to 1350 nm": 5.4}, "mean_interband_ε2_from_800_to_2500_nm": 41}, "structure": {"cell": {"a": 4.406, "b": 13.556, "c": 8.505}, "sites": [["Hf", "4k", 0, 0, 0.2392], ["Hf", "8n", 0, 0.3355, 0.2414], ["Ta", "2b", 0.5, 0, 0], ["In", "2c", 0.5, 0, 0.5], ["In", "4i", 0, 0.162, 0], ["In", "4j", 0, 0.168, 0.5]], "relaxed_in": "r²SCAN", "starting_structure": "a calculated one from the Alexandria database"}, "ground_state": {"method": "r²SCAN", "program": "dft", "energy_above_hull_meV_per_atom": 28, "magnetic_order": "none"}, "notes_on_the_results": {"notes": ["The free electrons' plasma energy is 2.59 eV (2.6 along a, 2.8 along b and 2.4 along c). The plasmon is given for light polarised along b, where the crystal conducts best. That polarisation's ε₁ first rises through zero at 0.33 eV, but with an ε₂ of 120 that is too damped to count as a plasmon. The lowest zero that is sharp, or has little loss, is the plasmon at 14.34 eV.", "For light polarised along b, the ε₂ of the transitions between bands is already over 1 at 0.3 eV, the lowest energy that is looked at, so no onset is given. A clear window, in which it stays under 1 just above the plasmon, is looked for only where the plasmon lies under 5 eV.", "At 633 nm, depending on the polarisation, it reflects 49% along a, 53% along b and 52% along c, a contrast of 4 points.", "The absorption of a small sphere of it in water has no strong, clear peak between 0.5 and 5 eV, but rises to 51 μm² per μm³ by 5 eV. The sphere's plasmon needs ε₁ near −3.5 and a small ε₂.", "From 0.79 eV to 1.54 eV, ε₁ is negative for one polarisation and positive for another, and that is the widest of several such stretches. But to count as hyperbolic it has to be larger in size than ε₂ in both, and no such range is 0.05 eV wide. Within that stretch it comes nearest at 1.44 eV, where ε is −3.1 + 22i along a, −1.1 + 26i along b and 3.5 + 24i along c."]}, "run_times": {"this_property": ["r²SCAN single point with independent-particle optics (12 atoms, 240 k-points, 60-point k-mesh for the optics, 226 bands, k·p interpolation between the k-points): 4.7 min on 4 vCPUs (Intel Xeon)."]}}